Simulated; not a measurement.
{"formula": "CoGeIrO6", "space_group": "P-31c", "property": "Mössbauer parameters", "of": {"nucleus": "193Ir"}, "method": {"name": "r²SCAN", "program": "dft", "known_error": "These runs use the DFT code's usual PAW data, as the ground state did."}, "notes": ["The hyperfine field rests on the calculated magnetic order, leaves out its orbital and dipolar parts, which can be as large, and isn't given as a value. It has hardly been tested at this nucleus, and may be several times off.", "Spin–orbit coupling is left out, which can move the gradients at and beside Ir. In our tests it moved some heavy elements' by next to nothing, and Bi's in Bi₂Se₃ by over half.", "The gradients are those of the magnetic state, whose order, uneven filling of the orbitals or slight distortion can give a site a gradient or an asymmetry that the structure's symmetry forbids.", "The gradient at Ir depends on how its open d shell is filled, which spin–orbit coupling, left out here, can change. In our tests on four salts of Fe with nearly degenerate d orbitals, the splittings were mostly 1.6 to 3 times too large.", "The remaining notes are on the crystal's structure and ground state.", "The magnetic orders were compared without spin–orbit coupling, which is strong on Ir, and can change which is lowest.", "r²SCAN+U can choose the wrong magnetic order, or give one to a crystal that really has none."], "caution": "The crystal's structure or ground state is in some doubt; see the notes after the results.", "values": {"sites": {"Ir": {"isomer_shift_mm_per_s": 0.56, "quadrupole_splitting_mm_per_s": 1.34, "Vzz_1e21_V_per_m2": 8.61, "asymmetry": 0.25, "Vzz_axis": "at 52° to its shortest bond (to O)", "contact_hyperfine_field_T": null}}}, "structure": {"cell": {"a": 4.986, "c": 8.716}, "sites": [["Co", "2b", 0, 0, 0], ["Ge", "2c", "1/3", "2/3", 0.25], ["Ir", "2d", "2/3", "1/3", 0.25], ["O", "12i", 0.0059, 0.3561, 0.1329]], "relaxed_in": "r²SCAN+U (U = 2.3 eV on Co)", "starting_structure": "a calculated one from the Alexandria database"}, "ground_state": {"method": "r²SCAN+U", "program": "dft", "energy_above_hull_meV_per_atom": 89, "magnetic_order": "antiferromagnetic", "kind_of_order_is_decided_in_this_method": false}, "notes_on_the_results": {"notes": ["The parameters are for atoms at rest. Velocities are for the γ ray of 73 keV. They are calculated without the U, on the structure and in the magnetic order that r²SCAN+U gave. The splitting has the sign of eQVzz, for the ground level's tabulated quadrupole moment Q of +751 mb (Stone, IAEA, INDC(NDS)-0833, 2021).", "At Ir the calculation gives a contact hyperfine field of size 62.1 T.", "By Löwdin's projections in the DFT code, Ir's d orbitals hold 6.64 electrons, and dxy + dx²−y² − (dxz + dyz)/2 − dz² is −0.04, with z along the axis of Vzz. These counts move charge from anions to cations, so they compare only between sites with like neighbours, and to about 0.03 electron. A positive imbalance makes Vzz more positive, but uneven p orbitals, which aren't counted, often outweigh it.", "The isomer shift is against Ir metal, from the density at the nucleus by a straight line that is fitted to the measured shifts of 7 sites. So few sites make the known error itself unsure, and five of them are complex ions, which we calculated in salts of our own choice.", "The remaining notes are on the crystal's structure and ground state.", "The magnetic order is undecided, since the states that were compared may fill their orbitals differently.", "In its magnetic order, a distortion strains the crystal by up to 0.3%, which is averaged out in the structure that is given.", "The electrons with a U may settle in several states, and this is the lowest that a search found in this cell.", "The ground state's band edges weren't searched for again with spin–orbit coupling, so its gap with that may be too wide.", "The crystal has moments on Ir, which has no U, and in our tests on such compounds so narrow a gap in r²SCAN+U was typically a seventh of HSE06's."]}, "run_times": {"this_property": ["r²SCAN single point with electric field gradients (36 atoms, 270 k-points, spin-polarised): 1.9 min on 16 vCPUs (Intel Xeon).", "r²SCAN single point with electric field gradients on a coarser k-mesh as a check (36 atoms, 144 k-points, spin-polarised): 2.3 min on 16 vCPUs (Intel Xeon).", "r²SCAN single point, 3 runs (36 atoms, spin-polarised): from 1.9 min (24 k-points) to 6.3 min (224 k-points) on 16 vCPUs (AMD EPYC), summing to 14 min.", "Together these used 4.9 vCPU-hours."]}}